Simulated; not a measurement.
{"formula": "Cs3CeDy3Se8", "space_group": "R-3m", "property": "refractive index and optical absorption", "method": {"name": "r²SCAN+rVV10 by independent particles, moved to HSE06's gap, without excitons, local fields, phonons or spin–orbit coupling", "program": "our DFT code", "known_error": "We have no test with 4f electrons held in the core, and in our tests on 54 other crystals with direct gaps over 1.2 eV, it missed the refractive index measured below the gap by 3% on average."}, "notes": ["The 4f electrons of Dy are held in the core, so every transition from or to them is missing, and the real crystal can absorb light below these onsets. r²SCAN+rVV10 misplaces the f levels of Ce, so the transitions from or to them are unreliable.", "The onsets share the error of HSE06's gap. In our three tests on gaps that end in an empty f level, HSE06 without spin–orbit coupling lay 0 to 1.1 eV above the measured optical gap.", "The remaining notes are on the crystal's structure and ground state.", "Dy is calculated as trivalent, with its 4f electrons held in the core, so their moment and levels are left out. Its PAW file is pslibrary's, regenerated with an added f projector that was set by agreement with VASP.", "r²SCAN leaves the 4f electron of trivalent Ce at the Fermi level, which can make an insulator a metal. A partly filled 4f shell has several states in r²SCAN, and a calculation can end in one that is up to 0.1 eV per atom above the lowest."], "caution": "Some of these results are doubtful; see the notes after them.", "structure": {"cell": {"a": 8.337, "c": 25.284}, "sites": [["Cs", "9d", 0.5, 0, 0.5], ["Ce", "3a", 0, 0, 0], ["Dy", "9e", 0.5, 0, 0], ["Se", "6c", 0, 0, 0.2717], ["Se", "18h", 0.1667, 0.8333, 0.0615]], "relaxed_in": "r²SCAN+rVV10", "starting_structure": "a calculated one from the Alexandria database"}, "values": {"refractive_index_at_long_wavelengths": 2.28, "electronic_permittivity": 5.18, "refractive_index_at_589_nm": 2.53, "refractive_index_at_589_nm_by_polarisation": {"across c": 2.64, "along c": 2.29}, "birefringence_at_long_wavelengths": 0.172, "birefringence_at_589_nm": 0.356, "abbe_number": null, "onset_of_direct_absorption_at_1_per_μm_eV": 2.28, "onset_above_band_gap_eV": 0.35, "onset_of_direct_absorption_at_10_per_μm_eV": 2.54, "direct_absorption_at_589_nm_per_μm": 0.24, "efficiency_of_an_ideal_solar_cell_0.5_μm_thick_by_direct_absorption_percent": 15.6}, "ground_state": {"method": "r²SCAN+rVV10", "program": "our DFT code", "energy_above_hull_meV_per_atom": 18, "magnetic_order_without_the_4f_moments_of_Dy": "none"}, "notes_on_the_results": {"notes": ["Every transition is moved up by 0.93 eV, which makes the least direct gap 1.99 eV, as in HSE06. The band gap in HSE06 is 1.93 eV, and without phonons nothing is absorbed between the two.", "The transition across r²SCAN+rVV10's least direct gap, at Γ, is forbidden or nearly so: its Kane energy 2|p|²/m is under 0.01 eV. The first transition at that point whose mean Kane energy is 1 eV or more lies 1.92 eV higher.", "Some polarisation reaches 1 per μm at 2.27 eV, and at 2.39 eV all of them do, a spread of 0.13 eV. By axis, it is first reached at 2.27 eV across c and 2.39 eV along c.", "Up to 9 eV, the mean ε₂, smoothed by 0.1 eV, has peaks of 2.4 at 2.9 eV, 6.6 at 4.6 eV and 7.6 at 7.3 eV.", "Light of 589 nm lies above the direct gap, so the index there is the real part of a complex one, which we haven't tested and which can change fast with the wavelength. The mean index rises by 0.2831 from 656 to 486 nm, for an Abbe number of 5.4, which doesn't count, since the crystal absorbs at or near those wavelengths.", "Sunlight (AM1.5G) offers 16.1 mA/cm² above the band gap of 1.93 eV, of which a film 500 nm thick on a mirror, with no reflection at its front, absorbs 10.4 by direct transitions. With only the radiative loss of a perfect absorber with that gap, a film's efficiency would be 15.6%.", "The remaining notes are on the crystal's structure and ground state.", "At its size, the gap in r²SCAN+rVV10 is typically 20 to 40% too narrow, by our tests, and can be under half the real one.", "Its Ce comes out tetravalent, with no moment, which is doubtful in a compound without N, O, F or Cl: in our tests Ce was trivalent in all 30 such compounds that had a gap and a measured structure, though most of their formulas ask for that. So the real crystal, if it exists, may have moments on Ce, and then a narrower gap or none, whatever the method's usual error."]}, "run_times": {"this_property": ["Our DFT code, HSE06 single point with band energies (15 atoms, 50 k-points, bands at 2 k-points): 2.7 min on 32 vCPUs (Intel Xeon).", "Our DFT code, r²SCAN+rVV10 single point with independent-particle optics (15 atoms, 50 k-points, 214 bands, k·p interpolation between the k-points): 3.4 min on 4 vCPUs (Intel Xeon).", "Our DFT code, r²SCAN+rVV10 single point with independent-particle optics (15 atoms, 50 k-points, 1 k-point for the optics, 52 empty bands): 2.3 min on 4 vCPUs (Intel Xeon).", "Together these used 1.8 vCPU-hours."]}}